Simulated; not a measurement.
{"material": "amorphous SiO₂/largely crystalline HfO₂ with an oxide layer of 75% P and 25% Ga", "family": "dipole layers between amorphous silica and largely crystalline hafnia", "design": {"dopant": "P", "codopant": "Ga", "share": 25}, "added_cations_1e14_per_cm2": {"Ga": 1.81, "P": 5.44}, "method": "Learned potentials made this structure. NEP89 quenched the two films, and PET-MAD relaxed them, and then, with every mass set to 25 u, melted the middle of the stack at 5000 K, held it at 3200 K for 4.5 ps, cooled it to 1400 K in 9 ps and then to 100 K, and relaxed it. r²SCAN at 500 eV (PAW, Γ point, dipole correction) then relaxed it for up to 12 steps, towards 0.12 eV/Å. Atoms tagged 0 stayed where the potentials put them, and those tagged 2 moved as one body. The undoped stacks' and crystalline oxides' values were calculated beforehand in the DFT code, with the same PAW files. A threshold shift is the vacuum step of a blank, which is the same stack with a layer of HfO₂, less this stack's. In trials with P alone, no chain of bonds joined the silica to the hafnia in 3 of 16 cells. The shift of such a cell is that of two separate faces with the oxide between them, and not of a bonded gate stack.", "check_against_measurements": "This method missed its check: for six elements, differences between mean shifts were 0.32 V off, where 0.25 was allowed and predicting no change gives 0.44. That supports a large change's direction, and not its size. The other quantities are unchecked. No measured shift was compared for Ga. No measured shift was compared for P.", "limits": "There is no silicon channel, gate metal or fixed charge, and the layer was put at the interface by hand. The potentials have no explicit long-range electrostatics. PET-MAD's energies favour large dipoles more than r²SCAN's do, so it probably exaggerates differences between layers. The slab's free faces can set its gap. The melt's height is fixed by an assumed volume for each oxide, which the added thickness mostly repeats.", "note": "This is one small glass. Its step scatters from glass to glass by 0.6 to 1.2 V, depending on the layer, so only the mean of many is a prediction. A state's shares are as the DFT code divides it among the atoms, and another division would give other shares.", "zero_of_the_shifts": "The blank only adds HfO₂ to HfO₂, which should shift nothing, yet its vacuum step lies 0.26 ± 0.05 V from that of the stack with no layer, for an unknown cause. So the zero of these shifts is unsure by about that much, and those from the blank were mostly more negative than the measured ones.", "threshold_shift_of_all_cells_V": {"mean": -0.287, "standard_error": 0.1, "cells": 124, "mean_from_the_stack_with_no_layer": -0.021}, "r2SCAN": {"vacuum_step_hafnia_less_silica_eV": -0.819, "slab_gap_eV": 4.425, "highest_filled_state_shares": {"Si": 0.0, "O": 0.95, "Hf": 0.05, "Ga": 0.0, "P": 0.0}, "lowest_empty_state_shares": {"Si": 0.0, "O": 0.38, "Hf": 0.62, "Ga": 0.0, "P": 0.0}, "threshold_shift_V": -0.577, "largest_force_left_eV_per_angstrom": 0.116, "dopants": {"Ga": {"effective_coordination_number": 4.04, "oxygen_bond_angstrom": 1.849, "share_of_its_oxygens_on_Si": 0.11, "share_of_its_oxygens_on_Hf": 0.22}, "P": {"effective_coordination_number": 3.92, "oxygen_bond_angstrom": 1.534, "share_of_its_oxygens_on_Si": 0.14, "share_of_its_oxygens_on_Hf": 0.5}}, "Si_O_Si_bridges": 46, "oxygens_on_one_Si": 4, "O_O_bonds": 0}, "structure_from_the_learned_potentials": {"cell_angstrom": [10.5, 10.5, 30.0], "elements": "Si O O Si O O O O O O O O O O Si O O O O Si O Si O Si O O O Si O O Si O Si Si O O O O O Si O O Si Si Si Si Si O O O O O O Si Si O O O Si Si Si Si O O O O O O Si Si O O O O Hf O O Hf Hf O O Hf O O O O O Hf Hf O O Hf Hf O O Hf O O O O O Hf O O O Hf Hf Hf O O Hf O O O Hf O O O O O O O O Hf O Hf Hf Hf Hf O O O O O O O O Hf Hf Hf Hf O O O O O O O Ga O O P O O P O O O P O O O P O P O O O Ga P", "tags": "10011111001101001000000010101101100110010001010000011001001111001111100122122122222111111222112121112121222112121222112211221121211122121222111111111111111111111111111111", "positions_angstrom": [[5.241, 4.961, 9.922], [6.033, 1.217, 6.421], [3.886, 8.082, 8.737], [2.951, 3.219, 11.206], [1.443, 0.922, 12.41], [1.058, 6.422, 12.004], [10.381, 0.243, 10.057], [6.248, 3.699, 10.057], [4.447, 2.524, 8.148], [1.002, 2.716, 5.384], [3.479, 2.512, 12.584], [7.856, 1.85, 11.17], [8.086, 0.843, 8.107], [1.491, 7.803, 9.847], [3.244, 1.565, 8.678], [6.092, 9.52, 7.953], [1.501, 3.824, 11.537], [9.304, 9.105, 8.156], [6.905, 5.936, 6.15], [1.547, 9.244, 5.988], [5.449, 5.414, 8.4], [9.769, 4.477, 8.617], [0.288, 3.91, 7.517], [2.596, 6.413, 6.111], [6.642, 0.072, 12.547], [10.462, 9.365, 5.709], [8.004, 9.901, 10.365], [6.982, 0.121, 7.124], [5.093, 5.786, 13.071], [3.827, 4.385, 10.508], [2.14, 1.703, 5.999], [7.769, 4.303, 11.874], [4.831, 6.949, 12.042], [4.805, 9.402, 8.924], [7.857, 9.764, 6.055], [8.815, 3.399, 9.394], [3.329, 7.558, 11.766], [8.753, 5.523, 7.927], [1.642, 5.239, 5.513], [2.935, 1.051, 13.07], [5.622, 3.816, 6.249], [9.032, 7.354, 6.092], [8.516, 5.862, 6.363], [7.977, 0.343, 11.698], [4.952, 2.414, 6.597], [0.316, 10.473, 11.675], [9.152, 8.893, 6.521], [4.192, 6.049, 6.092], [2.104, 0.169, 5.447], [2.278, 7.878, 5.406], [9.487, 4.816, 5.502], [2.809, 1.986, 10.152], [0.981, 9.024, 11.972], [5.515, 5.344, 6.764], [2.284, 7.912, 8.489], [5.226, 9.645, 10.455], [2.138, 6.531, 7.666], [2.01, 1.713, 7.635], [9.0, 10.343, 9.156], [1.768, 7.728, 11.431], [0.461, 5.04, 11.486], [7.704, 3.304, 10.568], [3.814, 0.082, 8.515], [1.738, 9.137, 7.592], [10.464, 5.176, 9.943], [9.396, 0.142, 12.466], [5.47, 6.382, 10.657], [3.973, 10.409, 12.615], [5.337, 9.74, 12.063], [0.465, 4.179, 5.927], [3.65, 2.209, 5.65], [5.607, 8.257, 12.619], [7.278, 10.075, 24.549], [2.03, 3.064, 24.566], [7.22, 8.385, 20.349], [2.03, 10.068, 24.554], [4.474, 6.56, 24.616], [4.386, 10.24, 18.574], [5.903, 3.064, 23.075], [9.718, 3.067, 24.612], [7.278, 3.071, 24.542], [0.658, 10.069, 23.083], [9.719, 6.571, 24.606], [8.055, 8.977, 16.929], [0.953, 6.459, 20.937], [8.904, 9.234, 19.51], [9.211, 5.035, 19.042], [9.33, 0.0, 17.714], [7.782, 5.128, 20.45], [2.03, 6.571, 24.565], [4.474, 3.058, 24.61], [0.66, 3.07, 23.092], [5.182, 6.486, 18.966], [0.676, 3.052, 20.938], [10.043, 4.818, 22.797], [4.776, 3.3, 19.327], [2.066, 8.316, 22.603], [0.696, 9.923, 20.964], [6.508, 10.158, 20.945], [3.866, 5.249, 19.876], [7.315, 8.318, 22.598], [2.023, 4.708, 20.471], [10.041, 8.32, 22.791], [6.312, 4.778, 19.049], [2.069, 4.821, 22.61], [8.573, 8.319, 24.18], [3.322, 1.311, 24.188], [7.151, 1.514, 20.411], [5.925, 3.036, 20.973], [7.316, 4.826, 22.594], [1.783, 1.164, 20.435], [4.473, 10.061, 24.613], [0.474, 1.272, 18.873], [9.719, 10.069, 24.606], [8.569, 1.319, 24.177], [7.313, 1.319, 22.591], [0.684, 7.526, 18.39], [9.108, 0.989, 16.104], [10.042, 1.322, 22.793], [4.786, 1.312, 22.791], [5.609, 1.41, 18.97], [6.162, 6.624, 20.862], [4.792, 4.815, 22.8], [3.322, 8.31, 24.188], [1.095, 4.404, 18.754], [10.45, 5.421, 17.42], [8.57, 4.818, 24.18], [10.428, 8.118, 20.386], [5.904, 10.064, 23.08], [3.441, 0.223, 20.171], [5.358, 8.55, 19.161], [8.472, 3.186, 20.652], [2.066, 1.323, 22.603], [4.79, 8.312, 22.797], [9.789, 3.62, 16.946], [7.28, 6.57, 24.559], [8.432, 1.467, 18.84], [0.66, 6.569, 23.088], [5.909, 6.565, 23.085], [3.325, 4.812, 24.193], [9.904, 3.003, 19.204], [2.902, 0.9, 14.741], [9.001, 6.662, 16.661], [3.699, 6.568, 17.604], [3.861, 6.467, 15.139], [0.545, 9.624, 17.045], [6.554, 7.068, 16.069], [3.232, 1.271, 17.296], [5.893, 6.002, 14.665], [5.678, 4.228, 15.086], [3.039, 2.863, 20.156], [7.738, 7.485, 16.974], [9.928, 4.769, 12.744], [6.992, 2.857, 16.685], [8.471, 4.524, 13.245], [1.735, 5.564, 16.321], [2.11, 7.937, 16.252], [2.615, 9.091, 18.406], [1.502, 8.584, 17.55], [7.269, 7.135, 18.433], [4.971, 1.925, 15.506], [8.757, 6.993, 20.786], [3.869, 0.869, 15.984], [7.831, 5.674, 13.966], [2.926, 6.526, 16.284], [8.52, 3.24, 14.081], [4.571, 10.062, 16.304], [4.668, 3.639, 17.3], [8.649, 2.68, 15.84], [5.609, 3.222, 16.185]]}, "structure_after_r2SCAN": {"cell_angstrom": [10.5, 10.5, 30.0], "elements": "Si O O Si O O O O O O O O O O Si O O O O Si O Si O Si O O O Si O O Si O Si Si O O O O O Si O O Si Si Si Si Si O O O O O O Si Si O O O Si Si Si Si O O O O O O Si Si O O O O Hf O O Hf Hf O O Hf O O O O O Hf Hf O O Hf Hf O O Hf O O O O O Hf O O O Hf Hf Hf O O Hf O O O Hf O O O O O O O O Hf O Hf Hf Hf Hf O O O O O O O O Hf Hf Hf Hf O O O O O O O Ga O O P O O P O O O P O O O P O P O O O Ga P", "tags": "10011111001101001000000010101101100110010001010000011001001111001111100122122122222111111222112121112121222112121222112211221121211122121222111111111111111111111111111111", "positions_angstrom": [[5.223, 4.98, 9.919], [6.033, 1.217, 6.421], [3.886, 8.082, 8.737], [2.939, 3.236, 11.201], [1.397, 0.947, 12.312], [0.96, 6.444, 12.012], [10.347, 0.267, 10.028], [6.207, 3.697, 10.035], [4.447, 2.524, 8.148], [1.002, 2.716, 5.384], [3.45, 2.504, 12.573], [7.764, 1.813, 11.08], [8.086, 0.843, 8.107], [1.454, 7.793, 9.826], [3.244, 1.565, 8.678], [6.092, 9.52, 7.953], [1.499, 3.85, 11.551], [9.304, 9.105, 8.156], [6.905, 5.936, 6.15], [1.547, 9.244, 5.988], [5.449, 5.414, 8.4], [9.769, 4.477, 8.617], [0.288, 3.91, 7.517], [2.596, 6.413, 6.111], [6.611, 0.039, 12.537], [10.462, 9.365, 5.709], [7.991, 9.863, 10.35], [6.982, 0.121, 7.124], [5.011, 5.689, 12.895], [3.806, 4.403, 10.494], [2.14, 1.703, 5.999], [7.855, 4.304, 11.721], [4.762, 6.946, 11.982], [4.805, 9.402, 8.924], [7.857, 9.764, 6.055], [8.791, 3.355, 9.302], [3.257, 7.546, 11.732], [8.753, 5.523, 7.927], [1.642, 5.239, 5.513], [2.868, 1.043, 13.003], [5.622, 3.816, 6.249], [9.032, 7.354, 6.092], [8.516, 5.862, 6.363], [7.926, 0.33, 11.665], [4.952, 2.414, 6.597], [0.262, 10.485, 11.637], [9.152, 8.893, 6.521], [4.192, 6.049, 6.092], [2.104, 0.169, 5.447], [2.278, 7.878, 5.406], [9.487, 4.816, 5.502], [2.8, 2.004, 10.142], [0.92, 9.036, 11.938], [5.515, 5.344, 6.764], [2.284, 7.912, 8.489], [5.224, 9.63, 10.454], [2.138, 6.531, 7.666], [2.01, 1.713, 7.635], [8.979, 10.338, 9.148], [1.694, 7.726, 11.414], [0.419, 5.028, 11.524], [7.677, 3.27, 10.468], [3.814, 0.082, 8.515], [1.738, 9.137, 7.592], [10.413, 5.135, 9.979], [9.349, 0.171, 12.432], [5.436, 6.44, 10.59], [3.927, 10.41, 12.574], [5.296, 9.72, 12.064], [0.465, 4.179, 5.927], [3.65, 2.209, 5.65], [5.516, 8.232, 12.628], [7.044, 9.791, 24.285], [1.796, 2.78, 24.302], [7.009, 8.103, 20.115], [1.796, 9.785, 24.29], [4.24, 6.277, 24.351], [4.185, 9.941, 18.392], [5.669, 2.78, 22.81], [9.484, 2.784, 24.348], [7.044, 2.788, 24.278], [0.424, 9.786, 22.818], [9.485, 6.287, 24.342], [7.827, 8.682, 16.712], [0.734, 6.172, 20.669], [8.697, 8.958, 19.272], [9.017, 4.756, 18.801], [9.114, -0.279, 17.471], [7.578, 4.856, 20.196], [1.796, 6.287, 24.3], [4.24, 2.775, 24.346], [0.426, 2.786, 22.827], [4.976, 6.183, 18.724], [0.448, 2.762, 20.671], [9.809, 4.535, 22.533], [4.545, 3.002, 19.062], [1.832, 8.033, 22.338], [0.475, 9.652, 20.703], [6.264, 9.882, 20.67], [3.653, 4.962, 19.643], [7.08, 8.034, 22.333], [1.81, 4.427, 20.216], [9.807, 8.036, 22.527], [6.102, 4.489, 18.811], [1.835, 4.538, 22.345], [8.338, 8.035, 23.915], [3.088, 1.028, 23.923], [6.928, 1.236, 20.151], [5.68, 2.738, 20.707], [7.082, 4.543, 22.329], [1.563, 0.88, 20.173], [4.239, 9.778, 24.349], [0.25, 0.981, 18.602], [9.485, 9.785, 24.341], [8.335, 1.035, 23.912], [7.079, 1.036, 22.327], [0.486, 7.256, 18.124], [8.833, 0.709, 15.865], [9.808, 1.038, 22.528], [4.552, 1.028, 22.527], [5.412, 1.135, 18.698], [5.944, 6.339, 20.616], [4.558, 4.531, 22.536], [3.088, 8.027, 23.924], [0.889, 4.131, 18.504], [10.256, 5.136, 17.176], [8.336, 4.535, 23.915], [10.218, 7.834, 20.135], [5.67, 9.781, 22.816], [3.238, -0.069, 19.969], [5.151, 8.248, 18.913], [8.239, 2.912, 20.388], [1.832, 1.04, 22.339], [4.556, 8.029, 22.533], [9.622, 3.328, 16.712], [7.046, 6.286, 24.294], [8.216, 1.178, 18.594], [0.426, 6.286, 22.824], [5.675, 6.281, 22.821], [3.091, 4.528, 23.929], [9.685, 2.722, 18.951], [2.701, 0.831, 14.646], [8.783, 6.373, 16.451], [3.439, 6.298, 17.406], [3.678, 6.162, 14.946], [0.31, 9.338, 16.748], [6.298, 6.749, 15.978], [3.076, 1.131, 17.182], [5.709, 5.735, 14.53], [5.475, 3.924, 14.762], [2.816, 2.577, 19.904], [7.536, 7.191, 16.804], [9.917, 4.719, 12.805], [6.845, 2.739, 16.472], [8.425, 4.41, 13.159], [1.523, 5.282, 16.066], [1.909, 7.659, 15.993], [2.376, 8.876, 18.131], [1.281, 8.321, 17.276], [7.103, 6.845, 18.269], [4.876, 1.631, 15.384], [8.553, 6.712, 20.56], [3.678, 0.688, 15.87], [7.703, 5.483, 13.909], [2.713, 6.243, 16.065], [8.421, 3.049, 13.864], [4.275, 9.82, 16.129], [4.493, 3.474, 17.03], [8.47, 2.421, 15.607], [5.448, 3.008, 15.949]]}, "run_times": ["melt and quench of 2 cells with the learned potential PET-MAD, 64 runs (170 atoms): 2,056 to 5,456 s each on 4 vCPUs (AMD EPYC, Intel Xeon).", "r²SCAN relaxation, 127 runs (170 atoms): 117 to 1,226 s each on 16 vCPUs (AMD EPYC, Intel Xeon).", "HSE06 single point, 4 runs (170 atoms): 515 to 1,251 s each on 16 vCPUs (AMD EPYC, Intel Xeon)."]}